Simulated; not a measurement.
{"series": "The ions of HfCpₙMe2, in the gas", "what_changes": "the number of Cp ligands, n", "about": "These values are gathered from the members' own records, and the series may have further members that aren't given here. A pair of members is compared in the methods that have both. The methods disagree on it if two put it in opposite orders, each by more than any stated margin, and it's otherwise too close to tell if one is within that margin. Signs are counted likewise. A percentage is null where the mean size is within the margin. Agreement between methods doesn't show that they're right.", "quantities": [{"quantity": "the vertical ionisation energy, in eV", "methods_and_checks": ["Single points in PySCF, in a triple-zeta basis with diffuse functions (quadruple zeta for CCSD(T)), on ωB97X-D3(BJ) structures, with a shared spin–orbit shift and, unless the value is vertical, zero-point energy. A member may never have been made. The check that follows covers only the members that are marked as within it. On 24 measured vertical ionisation energies of transition metals' compounds (d⁰ and d¹⁰ halides and oxides, metallocenes and two carbonyls), ωB97M-V is off by a mean of 0.22 eV (2.3%), which passes the limit of 5% that was set beforehand, as do its trends."], "members": [{"member": "HfMe2", "ωB97M-V": 6.67, "PBE0-D3(BJ)": 6.52, "r²SCAN-D4": 6.53, "B2GP-PLYP-D3(BJ)": 6.57, "CCSD(T)": 6.8}, {"member": "HfCpMe2", "ωB97M-V": 6.16, "PBE0-D3(BJ)": 6.2, "r²SCAN-D4": 6.31, "B2GP-PLYP-D3(BJ)": 6.18, "CCSD(T)": 6.22}, {"member": "HfCp2Me2", "note": "In ωB97M-V, HfCp2Me2⁺ at the neutral's structure slid away from the electronic state that it started in.", "ωB97M-V": 8.58, "PBE0-D3(BJ)": 8.24, "r²SCAN-D4": 8.04, "B2GP-PLYP-D3(BJ)": 8.4}], "agreement": {"margin": 0.05, "all methods": {"on_each_member's_sign": {"agree": 3, "disagree": 0}, "on_each_pair's_order": {"agree": 3, "disagree": 0}}, "PBE0-D3(BJ) against ωB97M-V": {"on_each_member's_sign": {"agree": 3, "disagree": 0}, "on_each_pair's_order": {"agree": 3, "disagree": 0}, "mean_difference": -0.15, "mean_absolute_difference_as_percent_of_the_mean_size": 2.5, "mean_absolute_difference_in_changes_between_members_as_percent_of_their_mean_size": 15.7}, "r²SCAN-D4 against ωB97M-V": {"on_each_member's_sign": {"agree": 3, "disagree": 0}, "on_each_pair's_order": {"agree": 3, "disagree": 0}, "mean_difference": -0.177, "mean_absolute_difference_as_percent_of_the_mean_size": 3.9, "mean_absolute_difference_in_changes_between_members_as_percent_of_their_mean_size": 28.5}, "B2GP-PLYP-D3(BJ) against ωB97M-V": {"on_each_member's_sign": {"agree": 3, "disagree": 0}, "on_each_pair's_order": {"agree": 3, "disagree": 0}, "mean_difference": -0.0867, "mean_absolute_difference_as_percent_of_the_mean_size": 1.4, "mean_absolute_difference_in_changes_between_members_as_percent_of_their_mean_size": 8.3}, "CCSD(T) against ωB97M-V": {"on_each_member's_sign": {"agree": 2, "disagree": 0}, "on_each_pair's_order": {"agree": 1, "disagree": 0}, "mean_difference": 0.095, "mean_absolute_difference_as_percent_of_the_mean_size": 1.5, "mean_absolute_difference_in_changes_between_members_as_percent_of_their_mean_size": 13.7}}}, {"quantity": "the adiabatic ionisation energy, in eV", "methods_and_checks": ["Single points in PySCF, in a triple-zeta basis with diffuse functions (quadruple zeta for CCSD(T)), on ωB97X-D3(BJ) structures, with a shared spin–orbit shift and, unless the value is vertical, zero-point energy. A member may never have been made. Each ion has the lowest form that any start reached. Other isomers weren't searched for, and may lie lower. The check that follows covers only the members that are marked as within it. On 23 measured adiabatic ionisation energies of transition metals' compounds (small oxides, carbonyls, Cp compounds and three monofluorides), ωB97M-V is off by a mean of 0.22 eV (2.9%), which passes the limit of 5% that was set beforehand, as do its trends."], "members": [{"member": "HfMe2", "ωB97M-V": 6.45, "PBE0-D3(BJ)": 6.26, "r²SCAN-D4": 6.23, "B2GP-PLYP-D3(BJ)": 6.34, "CCSD(T)": 6.6}, {"member": "HfCpMe2", "ωB97M-V": 5.93, "PBE0-D3(BJ)": 5.89, "r²SCAN-D4": 5.96, "B2GP-PLYP-D3(BJ)": 5.92, "CCSD(T)": 6.0}, {"member": "HfCp2Me2", "ωB97M-V": 7.84, "PBE0-D3(BJ)": 7.69, "r²SCAN-D4": 7.66, "B2GP-PLYP-D3(BJ)": 7.78}], "agreement": {"margin": 0.05, "all methods": {"on_each_member's_sign": {"agree": 3, "disagree": 0}, "on_each_pair's_order": {"agree": 3, "disagree": 0}}, "PBE0-D3(BJ) against ωB97M-V": {"on_each_member's_sign": {"agree": 3, "disagree": 0}, "on_each_pair's_order": {"agree": 3, "disagree": 0}, "mean_difference": -0.127, "mean_absolute_difference_as_percent_of_the_mean_size": 1.9, "mean_absolute_difference_in_changes_between_members_as_percent_of_their_mean_size": 7.9}, "r²SCAN-D4 against ωB97M-V": {"on_each_member's_sign": {"agree": 3, "disagree": 0}, "on_each_pair's_order": {"agree": 3, "disagree": 0}, "mean_difference": -0.123, "mean_absolute_difference_as_percent_of_the_mean_size": 2.1, "mean_absolute_difference_in_changes_between_members_as_percent_of_their_mean_size": 13.1}, "B2GP-PLYP-D3(BJ) against ωB97M-V": {"on_each_member's_sign": {"agree": 3, "disagree": 0}, "on_each_pair's_order": {"agree": 3, "disagree": 0}, "mean_difference": -0.06, "mean_absolute_difference_as_percent_of_the_mean_size": 0.9, "mean_absolute_difference_in_changes_between_members_as_percent_of_their_mean_size": 5.2}, "CCSD(T) against ωB97M-V": {"on_each_member's_sign": {"agree": 2, "disagree": 0}, "on_each_pair's_order": {"agree": 1, "disagree": 0}, "mean_difference": 0.11, "mean_absolute_difference_as_percent_of_the_mean_size": 1.8, "mean_absolute_difference_in_changes_between_members_as_percent_of_their_mean_size": 15.4}}}, {"quantity": "the adiabatic electron affinity, in eV"}, {"quantity": "the peak of the total cross section for ionisation by electrons, in Å²", "methods_and_checks": ["The binary-encounter-Bethe (BEB) model, on PySCF's Hartree–Fock orbitals with its threshold moved to DFT's ionisation energy, or on G₀W₀'s levels from ωB97X-D3(BJ). Both have core potentials beyond Ne. On 1 measured peak cross section of a transition metal's compound, BEB on Hartree–Fock's levels is off by 0.30 Å² (2.0%), but that is too few to judge."], "members": [{"member": "HfMe2", "BEB on Hartree–Fock's levels": 12.1, "BEB on G₀W₀'s levels": 13.4}, {"member": "HfCpMe2", "BEB on Hartree–Fock's levels": 21.9, "BEB on G₀W₀'s levels": 24.7}, {"member": "HfCp2Me2", "BEB on Hartree–Fock's levels": 31.6, "BEB on G₀W₀'s levels": 36.4}], "agreement": {"BEB on G₀W₀'s levels against BEB on Hartree–Fock's levels": {"on_each_member's_sign": {"agree": 3, "disagree": 0}, "on_each_pair's_order": {"agree": 3, "disagree": 0}, "mean_difference": 2.97, "mean_absolute_difference_as_percent_of_the_mean_size": 13.6, "mean_absolute_difference_in_changes_between_members_as_percent_of_their_mean_size": 17.9}}}, {"quantity": "the mean static electronic polarisability, in Å³", "methods_and_checks": ["ωB97M-V without its VV10 term, in PySCF, with all electrons in x2c-TZVPPall and diffuse functions. The polarisability is the electronic part alone, from the dipole in small static fields. The check that follows covers only the members that are marked as within it. On 16 measured polarisabilities (of hydrides, halides, three metallocenes and OsO4), ωB97M-V is off by a mean of 0.31 Å³ (3.6%), which passes the limit of 6% that was set beforehand, as do its trends."], "members": [{"member": "HfMe2", "ωB97M-V": 15.6}, {"member": "HfCpMe2", "ωB97M-V": 18.6}, {"member": "HfCp2Me2", "ωB97M-V": 24.6}]}]}